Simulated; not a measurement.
{"formula": "AuI3", "space_group": "P-1", "property": "electric field gradients and quadrupole couplings", "method": {"name": "r²SCAN+rVV10", "program": "dft", "known_error": "These runs use's own PAW data, which differ from the ground state's."}, "notes": ["The gradients are for atoms at rest. Vzz is the tensor's principal value of largest size. A coupling is the size of eQVzz/h, for the isotope's tabulated quadrupole moment Q (Stone, IAEA, INDC(NDS)-0833, 2021). A site's number counts its element's sites in the structure's order.", "Spin–orbit coupling is left out, which can move the gradients at and beside Au and I. In our tests it moved some heavy elements' by next to nothing, and Bi's in Bi₂Se₃ by over half.", "The remaining notes are on the crystal's structure and ground state.", "Another structure of this formula may hold other molecules, as an isomer does, and then isn't a form of the same compound."], "caution": "The crystal's structure or ground state is in some doubt; see the notes after the results.", "values": {"sites": {"Au": {"Vzz_1e21_V_per_m2": -4.69, "asymmetry": 0.65, "Vzz_axis": "at 18° to its shortest bond (to I)", "isotope": "197Au", "quadrupole_coupling_size_MHz": 62.1, "highest_NQR_line_MHz": 33.1}, "I1": {"Vzz_1e21_V_per_m2": 88.0, "asymmetry": 0.06, "isotope": "127I", "quadrupole_coupling_size_MHz": 1464, "highest_NQR_line_MHz": 439}, "I2": {"Vzz_1e21_V_per_m2": -75.4, "asymmetry": 0.24, "isotope": "127I", "quadrupole_coupling_size_MHz": 1254, "highest_NQR_line_MHz": 372}, "I3": {"Vzz_1e21_V_per_m2": 92.4, "asymmetry": 0.23, "isotope": "127I", "quadrupole_coupling_size_MHz": 1538, "highest_NQR_line_MHz": 457}}}, "structure": {"cell": {"a": 6.818, "b": 6.986, "c": 7.061, "alpha": 69.49, "beta": 79.16, "gamma": 73.05}, "sites": [["Au", "2i", 0.0092, 0.1636, 0.1722], ["I", "2i", 0.2368, 0.5138, 0.7247], ["I", "2i", 0.2508, 0.8275, 0.0764], ["I", "2i", 0.2832, 0.1475, 0.4008]], "relaxed_in": "r²SCAN+rVV10", "starting_structure": "a calculated one from the Open Quantum Materials Database"}, "ground_state": {"method": "r²SCAN+rVV10", "program": "dft", "energy_above_hull_meV_per_atom": 7, "magnetic_order": "none"}, "notes_on_the_results": {"notes": ["By Löwdin's projections in the DFT code, Au's d orbitals hold 9.54 electrons, and dxy + dx²−y² − (dxz + dyz)/2 − dz² is +0.19, with z along the axis of Vzz. These counts move charge from anions to cations, so they compare only between sites with like neighbours, and to about 0.03 electron. A positive imbalance makes Vzz more positive, but uneven p orbitals, which aren't counted, often outweigh it.", "The gradient at Au is less sure than the known error says. Those of linear gold(I) were 11 to 38% too small, and those of square-planar gold(III) up to 1.9 mm/s off, most of all where the measured one is near zero.", "The remaining notes are on the crystal's structure and ground state.", "The crystal lies 7 meV per atom above another structure of this formula, one built by analogy with a form of AuBr₃, in space group P2_1/c.", "In r²SCAN+rVV10, a gap as narrow as this crystal's is often half the real one, or less."]}, "run_times": {"this_property": ["r²SCAN+rVV10 single point with electric field gradients (8 atoms, 144 k-points): 53 s on 4 vCPUs (Intel Xeon).", "r²SCAN+rVV10 single point (8 atoms, 144 k-points): 33 s on 16 vCPUs (Intel Xeon).", "Together these used 12 vCPU-minutes."]}}